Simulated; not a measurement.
{"formula": "NbFe2Ni9", "space_group": "P4/mmm", "property": "relaxed structure and formation energy", "method": {"name": "r²SCAN", "program": "dft", "known_error": "On magnetic metals in our tests, it missed measured formation enthalpies by 0.08 eV per atom and volumes by 2% on average. Its competing phases and elements may have used any of our builds. Put on one zero, their energies agreed within 0.13 meV per atom in nine of ten, but about one magnetic run in fifty ended in another state."}, "notes": ["A learned potential took the relaxation's first steps, and DFT finished it. No distortion of lower symmetry was looked for, except any that an order of spins or orbitals brings, so the crystal may be unstable against one.", "The hull is built from a list of measured and predicted phases of these elements, in the same method. Most of those were relaxed by a learned potential and then loosely by DFT, which in a few left the potential's cell as it was.", "In our tests the cohesive energies of 22 transition metals missed by 0.4 eV per atom on average, and a compound carries its elements' errors in proportion.", "The states at the Fermi level are averaged over about 0.1 eV.", "A label such as Ni1 counts that element's sites, in the structure's order.", "The formation energy is relative to bcc Nb, ferromagnetic bcc Fe and ferromagnetic fcc Ni.", "Our list of phases has no other structure of this formula, so none was compared.", "r²SCAN puts the magnetic metals Cr, Fe and Co too low in energy beside many of their compounds, so one that has been made can seem unstable, most of all where that element is among its competing phases. In our tests, the formation energies of CoSb, Co₂P, Zr₂Co, HfCo₂, FeGe, FeSi and Cr₃Si lay about 0.1 to 0.2 eV per atom above measured ones, but those of Pt's alloys with Cr or Fe (CrPt₃, FePt, FePt₃ and Fe₃Pt) lay about as far below.", "r²SCAN can give a metal moments that are too large, or that the real one lacks, and can choose the wrong order."], "caution": "Some of these results are doubtful; see the notes after them.", "values": {"formation_energy_eV_per_atom": -0.151, "energy_above_hull_meV_per_atom": 29, "cohesive_energy_eV_per_atom": 4.95, "band_gap_eV": 0.0, "states_at_fermi_level_per_eV_per_atom": 0.48, "unenhanced_sommerfeld_coefficient_mJ_per_K2_per_mol_of_atoms": 1.13, "density_g_per_cm3": 9.0, "volume_Å3_per_atom": 11.26, "magnetic_order": "antiferromagnetic", "kind_of_order_is_decided_in_this_method": false, "net_moment_μB_per_formula_unit": 0.0, "dimensions_of_bonding": 3, "is_polar": false, "nearest_neighbours_Å": {"Fe–Ni": 2.47, "Ni–Ni": 2.49, "Nb–Ni": 2.52}, "neighbours": {"Nb": "12 Ni (4 at 2.52 and 8 at 2.56 Å) [cuboctahedron]", "Fe": "12 Ni (4 at 2.47, 4 at 2.51 and 4 at 2.52 Å) [cuboctahedron]", "Ni1": "4 Nb at 2.52 Å and 8 Ni at 2.56 Å [cuboctahedron]", "Ni2": "4 Fe at 2.47 Å and 8 Ni (4 at 2.49 and 4 at 2.52 Å) [cuboctahedron]", "Ni3": "8 Ni at 2.49 Å and 4 Fe at 2.52 Å [cuboctahedron]", "Ni4": "8 Ni (2 at 2.49, 4 at 2.52 and 2 at 2.56 Å), 2 Fe at 2.51 Å and 2 Nb at 2.56 Å [cuboctahedron]"}, "shortest_distances_of_other_pairs_Å": {"Fe–Fe": 3.41, "Nb–Nb": 3.57, "Nb–Fe": 3.61}, "lowest_mixture_of_other_formulas": [{"formula": "FeNi3", "space_group": "Pm-3m", "share_of_atoms": 0.667, "formation_energy_eV_per_atom": -0.13, "structure_is_from": "the Materials Project"}, {"formula": "NbNi3", "space_group": "Pmmn", "share_of_atoms": 0.333, "formation_energy_eV_per_atom": -0.281, "structure_is_from": "the Materials Project"}], "energy_above_that_mixture_meV_per_atom": 29}, "structure": {"cell": {"a": 3.565, "c": 10.636}, "sites": [["Nb", "1a", 0, 0, 0], ["Fe", "2g", 0, 0, 0.3397], ["Ni", "1c", 0.5, 0.5, 0], ["Ni", "2e", 0, 0.5, 0.5], ["Ni", "2h", 0.5, 0.5, 0.3365], ["Ni", "4i", 0, 0.5, 0.1733]], "relaxed_in": "r²SCAN", "before_relaxation": {"source": "a calculated one from the Alexandria database", "space_group": "P4/mmm", "cell": {"a": 3.601, "c": 10.748}, "sites": [["Nb", "1a", 0, 0, 0], ["Fe", "2g", 0, 0, 0.34], ["Ni", "1c", 0.5, 0.5, 0], ["Ni", "2e", 0, 0.5, 0.5], ["Ni", "2h", 0.5, 0.5, 0.3365], ["Ni", "4i", 0, 0.5, 0.1738]]}}, "notes_on_the_results": {"notes": ["The magnetic order is undecided, since the lowest states are too close to rank with confidence."]}, "run_times": {"relaxation_and_ground_state": ["The learned potential PET-OMat, first guess at the structure, which DFT may not use (12 atoms): 7 s on 4 vCPUs (AMD EPYC).", "r²SCAN single point, 7 runs (12 atoms): from 11 s (324 k-points, light settings) to 27 s (324 k-points, spin-polarised, light settings) on 4 vCPUs (AMD EPYC), summing to 2.2 min.", "r²SCAN single point, 14 runs (spin-polarised): from 10 s (24 atoms, 192 k-points, light settings) to 62 s (48 atoms, 96 k-points, light settings) on 16 vCPUs (AMD EPYC), summing to 4.9 min.", "r²SCAN relaxation (12 atoms, 288 k-points, spin-polarised, 5 steps): 15 s on 16 vCPUs (AMD EPYC).", "r²SCAN single point with band energies (24 atoms, 392 k-points, bands at 100 k-points, spin-polarised): 82 s on 16 vCPUs (AMD EPYC).", "Together these used 1.9 vCPU-hours."]}}